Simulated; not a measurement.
{"formula": "Ba2Au3ZnSn4", "space_group": "P-4m2", "property": "plasma frequency and Fermi velocity", "method": {"name": "r²SCAN", "program": "The DFT code and BoltzTraP2 26.3.1", "known_error": "In our tests on 28 metals, its plasma frequencies missed the measured ones by 13% in the median and were mostly too high, most of all in the magnets Fe and FeSn, at 1.7 and 2.6 times the measured."}, "notes": ["BoltzTraP2 interpolated the bands from 1260 irreducible k-points. The sums over the Fermi surface are at 300 K, without spin–orbit coupling. The plasma frequency is Drude's, unscreened. All electrons are taken to have one mean free path λ, which isn't calculated. Correlations that make electrons heavier are left out."], "structure": {"cell": {"a": 4.785, "c": 11.397}, "sites": [["Ba", "2g", 0, 0.5, 0.2428], ["Au", "1a", 0, 0, 0], ["Au", "2g", 0, 0.5, 0.6323], ["Zn", "1b", 0.5, 0.5, 0], ["Sn", "1c", 0.5, 0.5, 0.5], ["Sn", "1d", 0, 0, 0.5], ["Sn", "2g", 0, 0.5, 0.8736]], "relaxed_in": "r²SCAN", "starting_structure": "a calculated one from the Alexandria database"}, "values": {"plasma_frequency_eV": 4.71, "rms_fermi_velocity_1e5_m_per_s": 7.83, "resistivity_times_mean_free_path_1e-16_ohm_m2": 18.0, "lowest_plasma_frequency_eV": 3.17, "highest_plasma_frequency_eV": 5.32, "resistivity_times_mean_free_path_along_best_axis_1e-16_ohm_m2": 14.1, "resistivity_times_mean_free_path_along_worst_axis_1e-16_ohm_m2": 40.2}, "ground_state": {"method": "r²SCAN", "program": "dft", "energy_above_hull_meV_per_atom": 0, "magnetic_order": "none"}, "notes_on_the_results": {"notes": ["The plasma frequency is 5.32 eV in the ab plane and 3.17 along c, with a root mean square of 4.71. On their own k-mesh, these sums have 0.36 states per eV and atom at the Fermi level.", "The resistivity times λ is 14.1 × 10⁻¹⁶ Ω m² in the ab plane and 40.2 along c, with a harmonic mean of 18.0."]}, "run_times": {"this_property": ["r²SCAN single point with band energies (10 atoms, 192 k-points, bands at 40 k-points): 20 s on 4 vCPUs (AMD EPYC).", "r²SCAN single point with band energies, 8 runs (10 atoms, 192 k-points): from 15 s (bands at 90 k-points) to 80 s (bands at 1,260 k-points) on 16 vCPUs (AMD EPYC), summing to 5.6 min.", "BoltzTraP2, band interpolation and Boltzmann transport, 5 runs (10 atoms, 5 bands): from 4 s (40 irreducible k-points) to 13 s (1,260 irreducible k-points) on 4 vCPUs (AMD EPYC), summing to 34 s.", "Together these used 93 vCPU-minutes."]}}